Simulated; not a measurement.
{"formula": "Zn2SeS", "space_group": "P-4m2", "property": "band gap under pressure", "method": {"name": "r²SCAN, from cells of slightly less and more volume with the shape and atoms relaxed, at 0 K", "program": "dft", "known_error": "In our tests of r²SCAN on nine mostly stiff crystals without moments, the gap's dE/d ln V was on average 1.0 eV from the measured one and its dE/dP 7 meV per GPa, though a soft crystal's error per GPa can be many times that."}, "notes": ["The remaining notes are on the crystal's structure and ground state.", "The gap in r²SCAN is typically 20 to 30% too narrow, by our tests."], "caution": "The crystal's structure or ground state is in some doubt; see the notes after the results.", "values": {"gap_slope_with_pressure_meV_per_GPa": 56.4, "gap_slope_with_log_volume_eV": -4.04, "least_direct_gap_slope_with_log_volume_eV": -4.04, "hydrostatic_bulk_modulus_GPa": 71.6}, "structure": {"cell": {"a": 3.908, "c": 5.526}, "sites": [["Zn", "2g", 0, 0.5, 0.2629], ["Se", "1a", 0, 0, 0], ["S", "1c", 0.5, 0.5, 0.5]], "relaxed_in": "r²SCAN", "starting_structure": "a calculated one from the Materials Project"}, "ground_state": {"method": "r²SCAN", "program": "dft", "energy_above_hull_meV_per_atom": 10, "band_gap_eV": 2.17, "magnetic_order": "none"}, "notes_on_the_results": {"notes": ["With 2% less and more volume (steps of 0.02 in ln V), and the shape and atoms relaxed, the pressure changes by +1.49 and −1.37 GPa, which is a bulk modulus of 71.6 GPa. Each 1% of volume changes a by 0.34% and c by 0.33%.", "The r²SCAN gap changes by +80 meV when squeezed and by −82 meV when stretched, so dE/d ln V is −4.04 eV and dE/dP is 56.4 meV per GPa.", "The gap stays direct, so the least direct gap has nearly the same slope.", "The remaining notes are on the crystal's structure and ground state.", "Learned potentials relaxed some other structures of this formula and put them higher, and DFT didn't calculate them, so one may still be lower."]}, "run_times": {"this_property": ["r²SCAN relaxation in a fixed cell, 5 runs (4 atoms, 490 k-points): from 7 s (1 step) to 28 s (3 steps) on 4 vCPUs, summing to 68 s.", "r²SCAN single point with band energies, 3 runs (4 atoms, bands at 48 k-points): from 3 s (108 k-points) to 3 s (96 k-points) on 4 vCPUs (AMD EPYC), summing to 9 s.", "Together these used 5.1 vCPU-minutes."]}}